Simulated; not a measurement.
{"formula": "La3PtO7", "space_group": "Cmcm", "property": "a calculation that gave no result", "of": {"calculation": "the phonons' Boltzmann equation", "settings": {"functional": "r2SCAN", "temperature": 300, "grain": 100}}, "method": {"name": "the phonons' Boltzmann equation, for the crystal as relaxed in r²SCAN", "program": "dft"}, "notes": ["The remaining notes are on the crystal's structure and ground state.", "Without a U, r²SCAN can turn an insulating oxide or halide with moments into a metal.", "The magnetic orders were compared without spin–orbit coupling, which is strong on Pt, and can change which is lowest.", "r²SCAN can give a metal moments that are too large, or that the real one lacks, and can choose the wrong order."], "structure": {"cell": {"a": 11.251, "b": 7.487, "c": 7.594}, "sites": [["La", "4a", 0, 0, 0], ["La", "8g", 0.2216, 0.3144, 0.25], ["Pt", "4b", 0, 0.5, 0], ["O", "4c", 0, 0.4078, 0.25], ["O", "8g", 0.1305, 0.0314, 0.25], ["O", "16h", 0.1253, 0.3164, 0.5422]], "relaxed_in": "r²SCAN", "starting_structure": "a calculated one from the Alexandria database"}, "ground_state": {"method": "r²SCAN", "program": "dft", "energy_above_hull_meV_per_atom": 27, "magnetic_order": "ferromagnetic"}, "notes_on_the_results": {"notes": ["The conductivity isn't settled, since in 1 of the first 2 pairs of displaced supercells the electrons settled with other magnetic moments than the crystal's at rest. The supercells have other k-points and another smearing than the ground state, which can change a metal's moments too.", "The remaining notes are on the crystal's structure and ground state.", "The ground state's Fermi level lies about 0.4 eV below a gap of about 1.2 eV, with 2 holes between them for every 22 atoms.", "Spin–orbit coupling takes the ground state's density of states at the Fermi level from 0.40 to 0.52 per eV per atom.", "Spin–orbit coupling takes the ground state's largest spin moment from 0.30 to 0.16 μB."]}, "run_times": {"this_calculation": ["Drawing of randomly displaced supercells: 2 s on 4 vCPUs (Intel Xeon).", "r²SCAN single point, 4 runs (spin-polarised): from 71 s (66 atoms, 3×3×3 k-mesh) to 3.0 min (110 atoms, 18 k-points) on 16 vCPUs (AMD EPYC), summing to 8.3 min.", "Together these used 2.2 vCPU-hours."]}}